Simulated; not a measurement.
{"formula": "CaFe2Al9", "space_group": "P6/mmm", "property": "optical response and colour of a metal", "method": {"name": "r²SCAN", "program": "dft", "known_error": "In our tests on 21 metals, its reflectance near 633 nm missed the measured one by 4 percentage points in the median, but by 19 to 28 in copper, TiN and AuAl₂, and in an earlier test by 38 in VN."}, "notes": ["The spectrum is that of independent particles, without local fields or spin–orbit coupling. The free electrons' damping isn't calculated, but taken as 0.1 eV. The transitions between bands are smeared by 0.1 eV, and their lifetimes, which would smooth peaks and dips, are left out.", "A reflectance is a flat surface's at normal incidence, and the colour is that of its mirror reflection in daylight. They and ε are means over polarisations. The film is free-standing and has that mean ε, and the sunlight is AM1.5G. The sphere is far smaller than the wavelength, and a value for a range is a mean over photon energy.", "These are the figures of the magnetic order that is given, and can change much with that order. The plasma energy and colour can be far off if the moments are false.", "The lowest plasmon is taken as the first energy at which ε₁ rises through zero with an ε₂ under 2, or under 5 if that zero is sharp. The strongest peak of energy loss can lie far higher. Over 8 eV ε₁ often grazes zero, so the plasmon can be many eV wide, and another zero could have counted. Its energy hasn't been tested against measurement.", "The remaining notes are on the crystal's structure and ground state.", "r²SCAN puts the magnetic metals Cr, Fe and Co too low in energy beside many of their compounds, so one that has been made can seem unstable, most of all where that element is among its competing phases.", "r²SCAN can give a metal moments that are too large, or that the real one lacks, and can choose the wrong order."], "structure": {"cell": {"a": 8.009, "c": 3.702}, "sites": [["Ca", "1a", 0, 0, 0], ["Fe", "2c", "1/3", "2/3", 0], ["Al", "3f", 0.5, 0, 0], ["Al", "6m", 0.2093, 0.4186, 0.5]], "relaxed_in": "r²SCAN", "starting_structure": "a calculated one from the Alexandria database"}, "values": {"unscreened_plasma_energy_of_free_electrons_eV": 2.59, "least_unscreened_plasma_energy_over_polarisations_eV": 2.34, "polarisation_of_plasmon_and_onset": "along c", "lowest_plasmon_eV": 15.53, "interband_onset_eV": null, "reflectance_percent": {"450 nm": 58, "550 nm": 59, "633 nm": 58, "650 nm": 57}, "permittivity_at_633_nm": {"ε1": 17, "ε2": 35}, "interband_ε2": {"0.5 eV": 18, "0.75 eV": 28, "1 eV": 29, "1.25 eV": 29, "1.5 eV": 19, "2 eV": 35, "3 eV": 22, "5 eV": 7.2}, "colour_CIELAB": {"L*": 81, "a*": -1, "b*": 1, "C*": 1}, "sunlight_absorbed_by_an_opaque_piece_percent": 45, "daylight_through_a_10_nm_film_percent": 13, "width_of_hyperbolic_range_eV": 0.0, "absorption_of_a_small_sphere_in_water_um2_per_um3": {"400 to 700 nm": 9.0, "700 to 1350 nm": 3.5}, "mean_interband_ε2_from_800_to_2500_nm": 26}, "ground_state": {"method": "r²SCAN", "program": "dft", "energy_above_hull_meV_per_atom": 19, "magnetic_order": "antiferromagnetic"}, "notes_on_the_results": {"notes": ["The free electrons' plasma energy is 2.59 eV (2.3 across c and 3.0 along c). The plasmon is given for light polarised along c, where the crystal conducts best. That polarisation's ε₁ first rises through zero at 0.46 eV, but with an ε₂ of 19 that is too damped to count as a plasmon. The lowest zero that is sharp, or has little loss, is the plasmon at 15.53 eV.", "Up to 8 eV, the mean ε₂ of the transitions between bands has local peaks of 31 at 1.1 eV and 34 at 2.0 eV. For light polarised along c, the ε₂ of the transitions between bands is already over 1 at 0.3 eV, the lowest energy that is looked at, so no onset is given. A clear window, in which it stays under 1 just above the plasmon, is looked for only where the plasmon lies under 5 eV.", "At 633 nm, depending on the polarisation, it reflects 60% across c and 54% along c, a contrast of 6 points.", "Between 0.5 and 5 eV, a small sphere of it in water absorbs with its most prominent peak at 1.46 eV, where its cross-section for each volume is 4.9 μm² per μm³ and ε is 10 + 18i for the polarisation that absorbs most. By 5 eV that cross-section has risen further, to 62. The sphere's plasmon needs ε₁ near −3.5 and a small ε₂.", "From 2.31 eV to 3.06 eV, ε₁ is negative for one polarisation and positive for another, and that is the widest of several such stretches. But to count as hyperbolic it has to be larger in size than ε₂ in both, and no such range is 0.05 eV wide. Within that stretch it comes nearest at 2.52 eV, where ε is −3.9 + 26i across c and 9.7 + 30i along c."]}, "run_times": {"this_property": ["r²SCAN single point with independent-particle optics (12 atoms, 504 k-points, 111 bands, k·p interpolation between the k-points, spin-polarised): 70 s on 16 vCPUs (AMD EPYC)."]}}